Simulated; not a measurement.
{"formula": "Pb3TcO6", "space_group": "Cmc2_1", "property": "refractive index and optical absorption", "method": {"name": "r²SCAN+rVV10 by independent particles, moved to HSE06's gap, without excitons, local fields, phonons or spin–orbit coupling", "program": "dft", "known_error": "We have no test on magnets, and in our tests on 54 other crystals with direct gaps over 1.2 eV, it missed the refractive index measured below the gap by 3% on average."}, "notes": ["Spin–orbit coupling, which is left out, may change the gap and this spectrum.", "The onsets share the error of HSE06's gap. In our one test on a magnet of a 4d or 5d metal HSE06's gap was about 2 eV wider than the measured one, and in 44 magnetic insulators of 3d metals it missed by 0.7 eV on average.", "The remaining notes are on the crystal's structure and ground state.", "Without a U, the gap in r²SCAN+rVV10 of a compound with moments on an open d shell can be several times too narrow.", "r²SCAN+rVV10 can choose the wrong magnetic order, or give one to a crystal that really has none."], "caution": "Some of these results are doubtful; see the notes after them.", "structure": {"cell": {"a": 9.265, "b": 12.756, "c": 5.995}, "sites": [["Pb", "4a", 0, 0.0962, 0], ["Pb", "8b", 0.2022, 0.4124, 0.0217], ["Tc", "4a", 0, 0.2932, 0.544], ["O", "4a", 0, 0.2621, 0.2602], ["O", "4a", 0, 0.4326, 0.5569], ["O", "8b", 0.1503, 0.2349, 0.679], ["O", "8b", 0.1617, 0.0108, 0.2556]], "relaxed_in": "r²SCAN+rVV10", "starting_structure": "a calculated one from the Open Quantum Materials Database"}, "values": {"refractive_index_at_long_wavelengths": 2.31, "electronic_permittivity": 5.32, "refractive_index_at_589_nm": 2.58, "refractive_index_at_589_nm_by_polarisation": {"along a": 2.62, "along b": 2.7, "along c": 2.42}, "birefringence_at_long_wavelengths": 0.048, "birefringence_at_589_nm": 0.282, "abbe_number": null, "onset_of_direct_absorption_at_1_per_μm_eV": 1.68, "onset_above_band_gap_eV": 0.15, "onset_of_direct_absorption_at_10_per_μm_eV": 2.56, "direct_absorption_at_589_nm_per_μm": 2.2, "efficiency_of_an_ideal_solar_cell_0.5_μm_thick_by_direct_absorption_percent": 19.0}, "ground_state": {"method": "r²SCAN+rVV10", "program": "dft", "energy_above_hull_meV_per_atom": 58, "magnetic_order": "antiferromagnetic"}, "notes_on_the_results": {"notes": ["Every transition is moved up by 1.27 eV, which makes the least direct gap 1.55 eV, as in HSE06. The band gap in HSE06 is 1.52 eV, and without phonons nothing is absorbed between the two.", "The transition across r²SCAN+rVV10's least direct gap is forbidden or nearly so: its Kane energy 2|p|²/m is under 0.01 eV. No transition at that point up to 3.0 eV higher has a mean Kane energy of 1 eV.", "Some polarisation reaches 1 per μm at 1.64 eV, and each has done so by 2.09 eV. But they don't all reach it at once until 2.55 eV. By axis, it is first reached at 1.64 eV along a, 2.09 eV along b and 1.83 eV along c.", "Up to 9 eV, the mean ε₂, smoothed by 0.1 eV, has 5 peaks, of which the lowest in energy and the most prominent are 0.60 at 2.2 eV, 1.5 at 2.6 eV, 5.6 at 5.8 eV and 7.3 at 8.0 eV.", "Light of 589 nm lies above the direct gap, so the index there is the real part of a complex one, which we haven't tested and which can change fast with the wavelength. The mean index rises by 0.5687 from 656 to 486 nm, for an Abbe number of 2.8, which doesn't count, since the crystal absorbs at or near those wavelengths.", "Sunlight (AM1.5G) offers 28.2 mA/cm² above the band gap of 1.52 eV, of which a film 500 nm thick on a mirror, with no reflection at its front, absorbs 17.0. With only the radiative loss of a perfect absorber with that gap, a film's efficiency would be 19.0%. That is as uncertain as the absorption near the edge.", "The shift exceeds the gap that it corrects, so the strength of the absorption near the edge is uncertain. Where that absorption is strong, the index is uncertain too, even at long wavelengths. In a magnet one shift for all transitions is crude, and those within an ion's own shell, which colour many such crystals, are missing. Local fields would lower the index and the absorption most for light polarised perpendicular to its chains. With Pb, spin–orbit coupling could lower the edge by anything from almost nothing to about 1.2 eV, and no value from this spectrum is corrected for that. If p, d or f levels of Pb form a band edge, spin–orbit coupling mixes them, which can brighten a weak or forbidden transition, though not one that parity forbids, and can shrink the spread between polarisations.", "HSE06 can hold up moments and open a false gap in a compound of a 4d or 5d metal that is really a metal, as many ruthenates and molybdates are.", "The remaining notes are on the crystal's structure and ground state.", "The ground state's band edges weren't searched for again with spin–orbit coupling, so its gap with that may be too wide."]}, "run_times": {"this_property": ["HSE06 single point with band energies (40 atoms, 18 k-points, bands at 6 k-points, spin-polarised): 2.1 min on 32 vCPUs (Intel Xeon).", "r²SCAN+rVV10 single point with independent-particle optics (40 atoms, 120 k-points, 30-point k-mesh for the optics, 346 bands, k·p interpolation between the k-points, spin-polarised): 8.5 min on 16 vCPUs (Intel Xeon).", "r²SCAN+rVV10 single point with independent-particle optics (40 atoms, 120 k-points, 1 k-point for the optics, 67 empty bands, spin-polarised): 4.2 min on 16 vCPUs (Intel Xeon).", "Together these used 4.5 vCPU-hours."]}}